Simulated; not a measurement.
{"subject": "Diffusion of one Si adatom on W(100)", "series": ["Adatoms on W(100), in which the adatom changes", "Si adatoms on metals' bcc (100) faces, in which the substrate's metal changes"], "substrate": "The cell has W₉₆ and one adatom, in 12.65 × 12.65 Å at 90°, and is 23.4 Å high. It was cut from the bcc crystal (a = 3.162 Å in r²SCAN+rVV10), and its lowest 32 atoms are held. The clean slab was relaxed in each semilocal method, also from one random shake, after which it distorted by up to 0.27 Å in r²SCAN+rVV10 (which lowers the cell by 1.60 eV). Each method keeps its own lowest structure, and the others' began from r²SCAN+rVV10's. No other reconstruction was tried, whatever the real face does.", "method": {"r²SCAN+rVV10": "Plane-wave PAW in the DFT code, with a cutoff of 450 eV (the middle of a smooth one), 3 × 3 k-points centred on Γ, Gaussian smearing of 0.15 eV extrapolated to zero, and a dipole correction. Sites and saddles were run without spin, unless a test of each found a lower magnetic state. Each site and saddle is converged to 0.03 eV/Å on DFT's own forces, and each saddle's DFT curvature along its path is negative or nearly zero, unless a doubt says otherwise. Forces had an SCF tolerance of 1e-6 eV an atom, which is looser than the default. Each energy had the default, and the program's search for lower electronic states. In a magnetic slab that search keeps the order of the slab's moments.", "PBEsol": "Converged in the same way at its own lattice constant (-0.2%), with a cutoff of 420 eV. Its points began at r²SCAN+rVV10's, and it had no search of its own for other sites or paths.", "RPBE": "Converged in the same way at its own lattice constant (+1.1%), with a cutoff of 420 eV. Its points began at r²SCAN+rVV10's, and it had no search of its own for other sites or paths.", "search": "The learned potential PET-MAD-S v1.6.0, corrected to this case's 39 r²SCAN+rVV10 points, proposed the structures. From 9 unlike places it found 1 site and traced 2 paths between sites, and 3 exchanges with one surface atom, of which DFT followed the lowest if it came within about 0.6 eV of the hops. Every energy here is DFT's, but which sites a saddle joins, and the stability of each point in other directions, rest on that corrected potential.", "left_out": "The energies have no zero-point or thermal part, and no spin–orbit coupling. The cell is neutral, and the surface has no defects but those named."}, "known_errors": ["Against 87 measured barriers on flat faces, mostly of metals, r²SCAN+rVV10's median error is 26% (0.08 eV), more often too high than too low, which misses our mark of 20%. Between cases that share an adatom or a substrate and differ by over 0.1 eV, it has the right order in 169 of 186 pairs, with a mean error of 47% of the mean difference. The measurements have errors too, and those of different laboratories sometimes differ severalfold. On the 67 that all three have, the median errors are 25% in r²SCAN+rVV10, 26% in PBEsol and 19% in RPBE.", "Against 26 measured adsorption energies of metal atoms, nearly all on metals, r²SCAN+rVV10's median error is 26% (0.53 eV; always guessing the measured median gives 15%), and it binds too strongly in 21. That misses our mark of 10%.", "A harder search from other starts, begun on another potential, was made for 24 random cases of this sort. It changed none of 31 barriers by over 0.03 eV, and 2 more had a value in only one of the searches. Rearranged structures are only met by chance, and it met one over 0.1 eV below the usual search's lowest in 1 of those cases. In one its lowest site was 1.6 eV (20%) higher.", "In 15 random cases on flat metals, two more layers with a finer k-mesh and more vacuum changed barriers by a mean of 0.01 eV (2% of their mean size) and at most 0.03 eV, and adsorption energies by a mean of 0.04 eV (1% or less of their mean size) and at most 0.14 eV. In 1 case the larger cell gave no barrier. In one more the two cells' lowest sites were unlike structures, 2.8 eV apart.", "In 11 random cases on flat metals, a wider cell changed barriers by a mean of 0.01 eV (3% of their mean size) and at most 0.07 eV, and adsorption energies by a mean of 0.04 eV (1% of their mean size) and at most 0.11 eV. In one more the two cells' lowest sites were unlike structures, 1.1 eV apart."], "meanings": "An adsorption energy is from the clean slab and the free atom, and is negative where the atom binds. A barrier for hopping is the highest saddle on the lowest route that was found from the adatom's lowest site to a copy of it, less that site's energy. A structure counts as rearranged, and not as a site, if an atom of the slab has left its place, or if the adatom lies over 2 Å below where it would touch the slab from above (by covalent radii). In an exchange the adatom takes a surface atom's place, and that atom becomes the adatom. Its barrier also counts from the lowest site.", "doubts": ["Some of these results are doubtful; see the notes after them."], "energies_eV": {"barrier for hopping, in the easiest direction": {"r²SCAN+rVV10": 2.13, "PBEsol": 2.082, "RPBE": 1.908}, "barrier for hopping, in any other direction": {"r²SCAN+rVV10": 2.231, "PBEsol": 2.198, "RPBE": 1.981}, "barrier for exchange with a surface atom": {"r²SCAN+rVV10": 2.442, "PBEsol": 2.195, "RPBE": 2.128}, "adsorption energy": {"r²SCAN+rVV10": -7.255, "PBEsol": -7.272, "RPBE": -6.365}, "energy after an exchange, from the adatom's lowest site": {"r²SCAN+rVV10": 1.799}}, "agreement_between_methods": ["The barrier for hopping spans 0.222 eV among these 3 methods, or 11% of their mean size.", "The adsorption energy spans 0.907 eV among these 3 methods, or 13% of their mean size.", "Of the easiest hop and exchange, the easiest hop is lower in r²SCAN+rVV10, PBEsol and RPBE.", "They agree on the sign of each energy that more than one of them gives."], "rates_per_second": {"about": "At 25, 100, 250 and 400 °C, for crossing one copy of that saddle from the site that its barrier counts from, by transition-state theory with no tunnelling or recrossing. Every method takes r²SCAN+rVV10's prefactors, which treat the adatom alone, on a held slab, as a quantum harmonic oscillator. The prefactors haven't been checked against measurements, and an error of 0.1 eV in a barrier changes a rate 49-fold at 25 °C and 5.6-fold at 400 °C.", "hopping, in the easiest direction": {"prefactor": "1.1e13, 1.1e13, 1.1e13, 1.0e13 (from vibrations of 8.9, 9.2 and 9.5 THz at the site, and 8.5 and 9.1 THz across the saddle)", "r²SCAN+rVV10": "1.1e-23, 1.9e-16, 3.2e-8, 1.2e-3", "PBEsol": "7.2e-23, 8.2e-16, 9.2e-8, 2.7e-3", "RPBE": "6.3e-20, 1.8e-13, 4.4e-6, 5.4e-2", "fastest_over_slowest": "5.7e3, 1.0e3, 1.4e2, 46"}, "hopping, in any other direction": {"prefactor": "9.6e12, 9.3e12, 9.1e12, 9.0e12 (from vibrations of 8.9, 9.2 and 9.5 THz at the site, and 8.5 and 10.4 THz across the saddle)", "r²SCAN+rVV10": "1.9e-25, 6.9e-18, 2.9e-9, 1.8e-4", "PBEsol": "6.7e-25, 1.9e-17, 6.1e-9, 3.1e-4", "RPBE": "3.1e-21, 1.6e-14, 7.5e-7, 1.3e-2", "fastest_over_slowest": "1.7e4, 2.4e3, 2.6e2, 74"}, "exchange with a surface atom": {"prefactor": "1.1e13, 1.1e13, 1.1e13, 1.0e13 (assumed to be that for hopping in the easiest direction, so these rates may be tenfold off or more)", "r²SCAN+rVV10": "5.9e-29, 1.1e-20, 3.1e-11, 5.4e-6", "PBEsol": "8.9e-25, 2.5e-17, 7.5e-9, 3.8e-4", "RPBE": "1.2e-23, 2.0e-16, 3.3e-8, 1.2e-3", "fastest_over_slowest": "2.0e5, 1.7e4, 1.1e3, 2.2e2"}}, "routes_in_r²SCAN+rVV10": {"barrier for hopping, in the easiest direction": "On the corrected potential the route has 2 moves, of 3.1 and 3.1 Å, and advances by (3.2, 3.2) Å.", "barrier for hopping, in any other direction": "On the corrected potential the route has 2 moves, of 3.3 and 3.1 Å, and advances by (3.2, -3.2) Å.", "barrier for exchange with a surface atom": "On the corrected potential the W atom that is pushed out ends 4.5 Å from where the adatom was."}, "sites_and_saddles_in_r²SCAN+rVV10": {"lowest site": {"place": "0.2 Å from a fourfold hollow", "nearest_neighbours_A": "1 W at 2.53, 2 W at 2.55, 1 W at 2.58, 1 W at 2.67", "height_over_the_clean_slab's_outermost_atom_A": 1.17, "most_displaced_atom_of_the_slab": "W, by 0.20 Å", "adatom's_Bader_charge_e": -0.64, "adatom's_Hirshfeld_moment_muB": 0.0, "cell's_moment_muB": 0.79, "change_in_the_work_function_eV": -0.04, "atoms_around_the_adatom_A": "Si 0.00 0.00 0.00; W -1.58 1.58 -1.19; W -1.72 -1.50 -1.15; W 1.50 1.72 -1.15; W 1.64 -1.64 -1.13; W -0.05 0.05 -2.67; W -0.08 -3.09 -2.66; W 3.09 0.08 -2.66; W -0.05 3.21 -2.61; W -3.21 0.05 -2.61"}, "saddle of the hop in the easiest direction": {"energy_over_the_lowest_site_eV": 2.13, "place": "a bridge", "nearest_neighbours_A": "2 W at 2.45", "height_over_the_clean_slab's_outermost_atom_A": 1.75, "most_displaced_atom_of_the_slab": "W, by 0.05 Å", "adatom's_Bader_charge_e": -0.28, "adatom's_Hirshfeld_moment_muB": 0.0, "cell's_moment_muB": 0.32, "change_in_the_work_function_eV": 0.06, "adatom's_rough_share_of_the_motion_along_the_path": 0.96, "atoms_around_the_adatom_A": "Si 0.00 0.00 0.00; W -1.73 0.19 -1.72; W 1.73 -0.19 -1.72; W -0.03 -1.56 -3.25; W 0.03 1.56 -3.25; W -1.40 2.93 -1.74; W 1.40 -2.93 -1.74; W -1.43 -3.35 -1.76; W 1.43 3.35 -1.76"}, "saddle of the hop in another direction": {"energy_over_the_lowest_site_eV": 2.231, "place": "a bridge", "nearest_neighbours_A": "2 W at 2.41", "height_over_the_clean_slab's_outermost_atom_A": 1.9, "most_displaced_atom_of_the_slab": "W, by 0.16 Å", "adatom's_Bader_charge_e": -0.21, "adatom's_Hirshfeld_moment_muB": 0.0, "cell's_moment_muB": 0.4, "change_in_the_work_function_eV": 0.08, "adatom's_rough_share_of_the_motion_along_the_path": 0.96, "atoms_around_the_adatom_A": "Si 0.00 0.00 0.00; W -0.20 -1.54 -1.84; W 0.20 1.54 -1.84; W -1.59 0.02 -3.34; W 1.59 -0.02 -3.34; W -2.96 -1.82 -1.88; W 2.96 1.82 -1.88"}, "saddle of the exchange": {"energy_over_the_lowest_site_eV": 2.442, "nearest_neighbours_A": "1 W at 2.54, 1 W at 2.57, 2 W at 2.61", "height_over_the_clean_slab's_outermost_atom_A": 0.72, "most_displaced_atom_of_the_slab": "W, by 1.65 Å, with its neighbours 1 W at 2.44, 1 Si at 2.57, 1 W at 2.59, 1 W at 2.67 Å", "adatom's_Bader_charge_e": -0.45, "adatom's_Hirshfeld_moment_muB": 0.0, "cell's_moment_muB": 13.16, "change_in_the_work_function_eV": 0.04, "adatom's_rough_share_of_the_motion_along_the_path": 0.55, "atoms_around_the_adatom_A": "Si 0.00 0.00 0.00; W 0.98 0.68 -2.24; W -1.67 -1.95 0.00; W 2.36 -0.82 -0.73; W -0.82 2.38 -0.69; W -2.16 0.58 -2.13; W 0.89 -2.48 -2.13; W 2.75 2.11 -0.72; W -0.61 -0.93 -3.80; W -2.23 -2.53 -2.30; W -3.98 -0.79 -0.66"}, "end of the exchange": {"energy_over_the_lowest_site_eV": 1.799, "nearest_neighbours_A": "1 W at 2.61, 2 W at 2.65, 1 W at 2.70, 1 W at 2.71, 1 W at 2.94, 1 W at 3.02, 1 W at 3.03, 1 W at 3.06", "height_over_the_clean_slab's_outermost_atom_A": -0.02, "most_displaced_atom_of_the_slab": "W, by 2.67 Å, with its neighbours 1 W at 2.51, 1 W at 2.52, 1 W at 2.54, 1 Si at 2.61, 1 W at 2.93 Å", "place": "in the place of the atom that it pushed out", "adatom's_Bader_charge_e": -0.36, "adatom's_Hirshfeld_moment_muB": 0.0, "change_in_the_work_function_eV": -0.32, "atoms_around_the_adatom_A": "Si 0.00 0.00 0.00; W -1.60 -1.51 1.41; W 1.60 -1.50 -1.49; W -1.57 -1.49 -1.53; W 1.57 1.68 -1.41; W -1.56 1.67 -1.45; W -0.07 -2.94 0.01; W 3.02 0.11 -0.04; W 0.01 0.10 -3.03; W -3.06 0.01 0.03; W -0.11 3.48 0.01"}}, "clean_surface": {"work_function_eV": {"r²SCAN+rVV10": 4.43, "PBEsol": 4.42, "RPBE": 4.17}, "top_layer's_d_band_centre_from_the_Fermi_level_eV": {"r²SCAN+rVV10": {"W": 0.11}}, "largest_Hirshfeld_moment_of_an_atom_muB": {"r²SCAN+rVV10": 0.47, "PBEsol": 0.0, "RPBE": 0.0}}, "free_atom": {"moment_muB": {"r²SCAN+rVV10": 2.0, "PBEsol": 2.0, "RPBE": 2.0}}, "notes_on_the_results": {"doubts": ["For the clean slab, the program warned in r²SCAN+rVV10 that a lower electronic state was seen but not reached.", "The clean slab is magnetic in r²SCAN+rVV10 (up to 0.47 μB on an atom), but not in PBEsol and RPBE. That magnetism may be an error of the functional, which its values then carry."]}, "run_times": ["r²SCAN+rVV10 relaxation of a bulk metal in the DFT code (1 atoms): 9 s on 8 vCPUs (AMD EPYC).", "r²SCAN+rVV10 relaxation of a clean slab (96 atoms): 1,709 s on 16 vCPUs (AMD EPYC).", "search for sites and paths on the learned potential PET-MAD-S v1.6.0 (97 atoms): 257 s on 8 vCPUs (AMD EPYC).", "r²SCAN+rVV10 single points that steer the search in the DFT code, 5 runs (97 atoms): 134 to 739 s each on 16 vCPUs (AMD EPYC, AMD EPYC 9755, Intel Xeon, Intel Xeon 6975P-C).", "search for sites and paths on the learned potential PET-MAD-S v1.6.0, corrected to the DFT points so far, 4 runs (97 atoms): 175 to 620 s each on 8 vCPUs (AMD EPYC).", "r²SCAN+rVV10 points that settle a minimum, and its search for lower states, in the DFT code, 3 runs (97 atoms): 3,333 to 4,938 s each on 16 vCPUs (Intel Xeon, Intel Xeon 6975P-C).", "r²SCAN+rVV10 points that settle a saddle, and its search for lower states, in the DFT code, 4 runs (97 atoms): 4,401 to 16,965 s each on 16 vCPUs (AMD EPYC, Intel Xeon).", "r²SCAN+rVV10 single point of a clean slab, with the search for lower states, in the DFT code (96 atoms): 4,902 s on 16 vCPUs (AMD EPYC).", "r²SCAN+rVV10 states of a free atom in the DFT code (1 atoms): 172 s on 8 vCPUs (AMD EPYC).", "r²SCAN+rVV10 single points for the adatom's vibrations in the DFT code, 3 runs (97 atoms): 1,450 to 2,446 s each on 16 vCPUs (AMD EPYC).", "PBEsol relaxation of a bulk metal in the DFT code (1 atoms): 8 s on 8 vCPUs (AMD EPYC).", "PBEsol relaxation of a clean slab, 2 runs (96 atoms): 51 to 537 s each on 16 vCPUs (AMD EPYC).", "PBEsol single point of a clean slab, with the search for lower states, in the DFT code (96 atoms): 509 s on 16 vCPUs (AMD EPYC).", "PBEsol states of a free atom in the DFT code (1 atoms): 39 s on 8 vCPUs (AMD EPYC).", "PBEsol points that settle a minimum, and its search for lower states, in the DFT code (97 atoms): 724 s on 16 vCPUs (Intel Xeon).", "PBEsol points that settle a saddle, and its search for lower states, in the DFT code, 3 runs (97 atoms): 832 to 873 s each on 16 vCPUs (AMD EPYC, Intel Xeon).", "RPBE relaxation of a bulk metal in the DFT code (1 atoms): 7 s on 8 vCPUs (AMD EPYC).", "RPBE relaxation of a clean slab, 2 runs (96 atoms): 40 to 506 s each on 16 vCPUs (AMD EPYC).", "RPBE single point of a clean slab, with the search for lower states, in the DFT code (96 atoms): 444 s on 16 vCPUs (AMD EPYC).", "RPBE states of a free atom in the DFT code (1 atoms): 31 s on 8 vCPUs (AMD EPYC).", "RPBE points that settle a minimum, and its search for lower states, in the DFT code (97 atoms): 913 s on 16 vCPUs (Intel Xeon).", "RPBE points that settle a saddle, and its search for lower states, in the DFT code, 3 runs (97 atoms): 675 to 779 s each on 16 vCPUs (AMD EPYC, Intel Xeon)."]}